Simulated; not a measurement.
{"formula": "K2SrP4O12", "space_group": "I-4", "property": "surface energy and band edges", "of": {"face": "(1 1 2)", "terminations": ["KO, with 2 O at 1.01 Å, P at 1.27 Å, O at 1.43 Å and PO2 at 1.98 Å beneath it as cut", "O, with K at 0.40 Å, O at 0.98 Å, P at 1.16 Å and 2 O at 1.78 Å beneath it as cut"]}, "method": {"name": "r²SCAN on a slab", "program": "dft"}, "notes": ["The cut isn't flat, but goes round some atoms.", "The cut breaks 15.6 K–O (2.78 to 3.28 Å) and 5.2 Sr–O (2.50 to 2.69 Å) bonds per nm², for the two new faces together.", "The slab's two sides differ, so its energy and stress are their means, and any pair of numbers is in the order of the terminations.", "The slab is bare and stoichiometric. A learned potential (PET-OMat) chose its cut and starting positions, from which r²SCAN relaxed it, with its middle held.", "The remaining notes are on the crystal's structure and ground state.", "The gap in r²SCAN is typically 20 to 30% too narrow, by our tests."], "caution": "Some of these results are doubtful; see the notes after them.", "values": {"mean_surface_energy_J_per_m2": null, "ionisation_energy_eV": null, "electron_affinity_eV": null}, "structure": {"cell": {"a": 7.441, "c": 10.166}, "sites": [["K", "4e", 0, 0, 0.1738], ["Sr", "2c", 0, 0.5, 0.25], ["P", "8g", 0.1585, 0.2193, 0.5338], ["O", "8g", 0.0535, 0.8045, 0.565], ["O", "8g", 0.1135, 0.6926, 0.0416], ["O", "8g", 0.1888, 0.752, 0.337]], "relaxed_in": "r²SCAN", "starting_structure": "a measured one from the Crystallography Open Database", "slab": {"atoms": 95, "thickness_A": 18.3, "surface_cell": {"a": 7.32, "b": 10.52, "gamma": 90.0}}}, "ground_state": {"method": "r²SCAN", "program": "dft", "energy_above_hull_meV_per_atom": 0, "magnetic_order": "none"}, "notes_on_the_results": {"notes": ["More than 3.5 Å below the face, neighbouring atoms move 0.5 Å against each other as the slab relaxes, so it may no longer be a piece of this crystal. So its figures are unreliable, and none is given as a value."], "on_the_method": {"known_error": "None applies, since it gives no value."}}, "run_times": {"this_property": ["The learned potential PET-OMat, first guess at the structure, which DFT may not use (19 atoms): 12 s on 4 vCPUs (AMD EPYC).", "The learned potential PET-OMat, screening and relaxations of candidate slabs, 4 runs (at most 128 atoms): from 3.3 min (1 face) to 13 min (12 faces) on 16 vCPUs, summing to 25 min.", "r²SCAN single point, 11 runs: from 10 s (19 atoms, 66 k-points) to 3.4 min (152 atoms, 6 k-points, cell with vacuum) on 16 vCPUs (AMD EPYC), summing to 11 min.", "r²SCAN single point, 3 runs (19 atoms): from 16 s (36 k-points) to 19 s (42 k-points) on 4 vCPUs (AMD EPYC), summing to 54 s.", "r²SCAN relaxation in a fixed cell, 4 runs (6 k-points, cell with vacuum): from 41 s (57 atoms, 6 steps) to 76 s (95 atoms, 7 steps) on 16 vCPUs (AMD EPYC), summing to 3.8 min.", "r²SCAN single point with band energies, 2 runs (95 atoms, 6 k-points, cell with vacuum): 1.7 min (bands at 14 k-points) and 1.8 min (bands at 17 k-points) on 16 vCPUs (AMD EPYC).", "r²SCAN single point with band energies, 2 runs (19 atoms, bands at 1 k-point): 9 s (16 k-points) and 9 s (3×3×3 k-mesh) on 4 vCPUs (AMD EPYC).", "HSE06 single point with band energies (19 atoms, 16 k-points, bands at 1 k-point): 14 s on 16 vCPUs (AMD EPYC).", "HSE06 single point (57 atoms, 4 k-points, cell with vacuum): 71 s on 16 vCPUs (AMD EPYC).", "Together these used 12 vCPU-hours.", "These runs were for 4 cuts of its faces together."]}}